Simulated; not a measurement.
{"formula": "RbMnNpO6", "space_group": "P312", "property": "effective masses", "method": {"name": "r²SCAN without spin–orbit coupling or phonons, as the bare bands' conductivity masses, averaged over each edge's carriers at 300 K", "program": "The DFT code and BoltzTraP2 26.3.1"}, "notes": ["A carrier's mass is the harmonic mean over directions.", "The distance to the next band is the least at one k-point, among the states within 0.1 eV of the edge.", "The masses are averaged over magnetic domains.", "The moments are held in their order, which a real crystal may have lost at 300 K. Another order, even of nearly the same energy, can halve or double a heavy mass.", "Values are capped at 50 mₑ. A heavier mass is only rough, and the interpolation's noise can make it far too light.", "In reality an actinide's 5f bands are much changed by spin–orbit coupling and by correlation, which are left out, so the figures for any edge that is made of them are only a rough guide.", "The remaining notes are on the crystal's structure and ground state.", "With spin–orbit coupling a gap in r²SCAN is usually too narrow, so it needn't be nearer the real one than the gap without.", "r²SCAN can choose the wrong magnetic order, or give one to a crystal that really has none."], "caution": "Some of these results are doubtful; see the notes after them.", "values": {"electron_mass_mₑ": "over 50", "electron_masses_by_direction_mₑ": {"in the ab plane": "over 50", "along c": "over 50"}, "electron_density_of_states_mass_mₑ": 19, "effective_density_of_conduction_states_at_300_K_per_cm3": 2.1e+21, "distance_to_the_next_conduction_band_of_its_spin_eV": 0.03, "hole_mass_mₑ": 7.3, "hole_masses_by_direction_mₑ": {"in the ab plane": 5.1, "along c": 50}, "hole_density_of_states_mass_mₑ": 12, "effective_density_of_valence_states_at_300_K_per_cm3": 1e+21, "distance_to_the_next_valence_band_of_its_spin_eV": 0.03}, "structure": {"cell": {"a": 5.241, "c": 6.304}, "sites": [["Rb", "1a", 0, 0, 0], ["Mn", "1d", "1/3", "2/3", 0.5], ["Np", "1f", "2/3", "1/3", 0.5], ["O", "6l", 0.0162, 0.3866, 0.6679]], "relaxed_in": "r²SCAN", "starting_structure": "a calculated one from the Alexandria database"}, "ground_state": {"method": "r²SCAN", "program": "dft", "energy_above_hull_meV_per_atom": 102, "magnetic_order": "antiferromagnetic"}, "notes_on_the_results": {"notes": ["Electrons: 69 mₑ in the ab plane and 190 along c, with a harmonic mean of 87. Their density-of-states mass, with all bands and valleys, is 19.1 mₑ. At the edge's own wavevector, the next band of its spin lies 0.09 eV higher. Among the states within 0.1 eV of the edge, that vertical distance falls to about 0.03 eV.", "HSE06 puts a band edge in another valley, so the masses may differ from these.", "The gap of these bands, 1.03 eV, is well under HSE06's, 2.89, but HSE06 can overstate the gaps of such compounds, so either may be the nearer.", "The magnetic cell is twice as large as the crystal's primitive cell. That folds the bands, so the next band can be the same one, brought from another wavevector.", "The remaining notes are on the crystal's structure and ground state.", "Without a U, the gap in r²SCAN of a compound with moments on an open d shell can be several times too narrow."], "on_the_method": {"known_error": "We have no test on magnets or on bands as narrow as its electrons' and holes', whose masses depend strongly on the functional, and whose real carriers often hop as small polarons."}}, "run_times": {"this_property": ["r²SCAN single point with band energies, 4 runs (18 atoms, 144 k-points, spin-polarised): from 1.9 min (bands at 52 k-points) to 6.8 min (bands at 320 k-points) on 16 vCPUs (Intel Xeon), summing to 15 min.", "BoltzTraP2, band interpolation and Boltzmann transport (18 atoms, 12 bands, 309 irreducible k-points): 7 s on 4 vCPUs (Intel Xeon).", "Together these used 3.9 vCPU-hours."]}}